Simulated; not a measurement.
{"formula": "Li2PbMnI6", "space_group": "R3", "property": "effective masses", "method": {"name": "r²SCAN+U+rVV10 without spin–orbit coupling or phonons, as the bare bands' conductivity masses, averaged over each edge's carriers at 300 K", "program": "The DFT code and BoltzTraP2 26.3.1", "known_error": "We have no test on magnets, whose masses depend strongly on the functional and the U."}, "notes": ["A carrier's mass is the harmonic mean over directions.", "The distance to the next band is the least at one k-point, among the states within 0.1 eV of the edge.", "The masses are averaged over magnetic domains.", "Spin–orbit coupling on its heavy atoms can change the masses markedly.", "The moments are held in their order, which a real crystal may have lost at 300 K. Another order, even of nearly the same energy, can halve or double a heavy mass.", "These masses can depend strongly on the U, and with the same U two codes differed by a quarter in one of our tests. Real carriers in such a crystal may hop as small polarons, which are left out.", "The remaining notes are on the crystal's structure and ground state.", "In our tests on five chlorides and bromides, the gap in r²SCAN with a U was up to 1.5 eV too narrow.", "With spin–orbit coupling a gap in r²SCAN+U+rVV10 is usually too narrow, so it needn't be nearer the real one than the gap without.", "r²SCAN+U+rVV10 can choose the wrong magnetic order, or give one to a crystal that really has none."], "caution": "The crystal's structure or ground state is in some doubt; see the notes after the results.", "values": {"electron_mass_mₑ": 2.1, "electron_masses_by_direction_mₑ": {"in the ab plane": 2.2, "along c": 1.8}, "electron_density_of_states_mass_mₑ": 4.2, "effective_density_of_conduction_states_at_300_K_per_cm3": 2.2e+20, "distance_to_the_next_conduction_band_of_its_spin_eV": 0.11, "hole_mass_mₑ": 1.9, "hole_masses_by_direction_mₑ": {"in the ab plane": 1.6, "along c": 3.2}, "hole_density_of_states_mass_mₑ": 4.2, "effective_density_of_valence_states_at_300_K_per_cm3": 2.2e+20, "distance_to_the_next_valence_band_of_its_spin_eV": 0.02}, "structure": {"cell": {"a": 7.498, "c": 20.778}, "sites": [["Li", "3a", 0, 0, 0], ["Li", "3a", 0, 0, 0.4941], ["Pb", "3a", 0, 0, 0.1843], ["Mn", "3a", 0, 0, 0.6804], ["I", "9b", -0.0015, 0.3326, 0.7511], ["I", "9b", 0.013, 0.6375, 0.2583]], "relaxed_in": "r²SCAN+U+rVV10 (U = 1.7 eV on Mn)", "starting_structure": "a calculated one from the Alexandria database"}, "ground_state": {"method": "r²SCAN+U+rVV10", "program": "dft", "energy_above_hull_meV_per_atom": 37, "magnetic_order": "antiferromagnetic"}, "notes_on_the_results": {"notes": ["The magnetic cell is twice as large as the crystal's primitive cell. That folds the bands, so the next band can be the same one, brought from another wavevector.", "The remaining notes are on the crystal's structure and ground state.", "The spins lie 7.5 Å or more apart and hardly couple, so they would be paramagnetic at all but the lowest temperatures.", "The ground state's band edges weren't searched for again with spin–orbit coupling, so its gap with that may be too wide."]}, "run_times": {"this_property": ["r²SCAN+U+rVV10 single point with band energies, 7 runs (20 atoms, 64 k-points, spin-polarised): from 49 s (bands at 46 k-points) to 14 min (bands at 320 k-points) on 16 vCPUs, summing to 40 min.", "BoltzTraP2, band interpolation and Boltzmann transport (20 atoms, 20 bands, 574 irreducible k-points): 26 s on 4 vCPUs (AMD EPYC).", "Together these used 11 vCPU-hours."]}}